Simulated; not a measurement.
{"formula": "Ra2CmTaO6", "space_group": "Fm-3m", "property": "relaxed structure and formation energy", "method": {"name": "r²SCAN", "program": "dft", "known_error": "On compounds of Pa to Cm in our tests, with or without rVV10, it missed over 50 measured formation enthalpies by 0.07 to 0.08 eV per atom and 147 volumes by 2.2% on average."}, "notes": ["DFT took every step of the relaxation. No distortion of lower symmetry was looked for, except any that an order of spins or orbitals brings, so the crystal may be unstable against one.", "The values with spin–orbit coupling rest on a further run, with no atom moved and the spins started along c. All the others leave it out. With Pa to Cm we haven't tested the coupling's effect on the formation energy against measurement, and it can differ much between functionals and between programs.", "The hull is built from a list of measured and predicted phases of these elements, in the same method. Most of those were relaxed by a learned potential and then loosely by DFT, which in a few left the potential's cell as it was.", "In our tests the cohesive energies of 22 transition metals missed by 0.4 eV per atom on average, and a compound carries its elements' errors in proportion.", "In our tests the cohesive energies of Th to Cm missed by up to 1 eV per atom.", "The density takes Cm's mass number as 247.", "The formation energy is relative to bcc Ra, antiferromagnetic distorted double hcp Cm, bcc Ta and O₂ molecules.", "Nearly all the compounds of Cm and Ra from which the hull is built are copies of like elements' compounds, so a missing competing phase is likelier than usual.", "Radium and curium have no stable isotopes, so this crystal is radioactive.", "The gap in r²SCAN is typically 20 to 30% too narrow, by our tests.", "With spin–orbit coupling a gap in r²SCAN is usually too narrow, so it needn't be nearer the real one than the gap without.", "r²SCAN can choose the wrong magnetic order, or give one to a crystal that really has none."], "caution": "Some of these results are doubtful; see the notes after them.", "structure": {"cell": {"a": 8.66}, "sites": [["Ra", "8c", 0.25, 0.25, 0.25], ["Cm", "4a", 0, 0, 0], ["Ta", "4b", 0.5, 0.5, 0.5], ["O", "24e", 0.2689, 0, 0]], "relaxed_in": "r²SCAN", "before_relaxation": {"source": "a guess, made by putting other elements into another crystal's structure, with its cell estimated from like compounds, by learned potentials and a fit to DFT's volumes", "space_group": "I4/m", "cell": {"a": 6.121, "c": 8.715}, "sites": [["Ra", "4d", 0, 0.5, 0.25], ["Cm", "2a", 0, 0, 0], ["Ta", "2b", 0, 0, 0.5], ["O", "4e", 0, 0, 0.2673], ["O", "8h", 0.2306, 0.3056, 0]]}}, "values": {"formation_energy_eV_per_atom": -3.294, "energy_above_hull_meV_per_atom": 0, "cohesive_energy_eV_per_atom": 6.47, "band_gap_eV": 2.77, "gap_is_direct": false, "least_direct_gap_eV": 2.82, "density_g_per_cm3": 9.98, "volume_Å3_per_atom": 16.24, "magnetic_order": "ferromagnetic", "kind_of_order_is_decided_in_this_method": false, "net_moment_μB_per_formula_unit": 7.0, "formation_energy_with_spin_orbit_eV_per_atom": -3.286, "band_gap_with_spin_orbit_eV": 2.21, "dimensions_of_bonding": 3, "is_polar": false, "nearest_neighbours_Å": {"Ta–O": 2.0, "Cm–O": 2.33, "Ra–O": 3.07}, "neighbours": {"Ra": "12 O at 3.07 Å [RaO₁₂ cuboctahedron]", "Cm": "6 O at 2.33 Å [CmO₆ octahedron]", "Ta": "6 O at 2.00 Å [TaO₆ octahedron]", "O": "1 Ta at 2.00 Å, 1 Cm at 2.33 Å and 4 Ra at 3.07 Å"}, "shortest_distances_of_other_pairs_Å": {"Ra–Cm": 3.75, "Ra–Ta": 3.75}, "lowest_mixture_of_other_formulas": [{"formula": "Ra4Ta2O9", "space_group": "P6_3/m", "share_of_atoms": 0.75, "formation_energy_eV_per_atom": -3.137, "structure_is_by_analogy": true}, {"formula": "Cm2O3", "space_group": "Ia-3", "share_of_atoms": 0.25, "formation_energy_eV_per_atom": -3.499, "structure_is_by_analogy": true}], "energy_above_that_mixture_meV_per_atom": -66}, "notes_on_the_results": {"notes": ["Another state ties with parallel spins, which are shown by convention.", "The lowest orders that were compared lie within 1 meV per magnetic atom of each other, so in this method the crystal would order only below about 10 K, if at all, unless other pairs of spins couple more strongly.", "The crystal's relaxation began in space group I4/m with 10 atoms in the primitive cell, and ended within 0.03 Å of the higher symmetry of space group Fm-3m.", "Through its 12 O, Ra shares faces with 6 Ra, 4 Cm and 4 Ta, and corners with 12 Ra. Through its 6 O, Cm shares faces with 8 Ra, and corners with 6 Ta. Through its 6 O, Ta shares faces with 8 Ra, and corners with 6 Cm.", "Another structure of this formula, one built by analogy with a form of Ba₂GdTaO₆, in space group I4/m, is level with the crystal, and has nearly the same volume.", "The relaxed crystal is itself among the listed phases, one built by analogy with a form of Ba₂GdTaO₆.", "The magnetic order is undecided, since the lowest states are too close to rank with confidence.", "The gap depends on the order: in r²SCAN and on the same k-points, another state, with opposed spins and no net moment, has a gap that is 0.32 eV wider.", "The band gap is indirect, from Γ to X. Both edges of the gap belong to the majority spin. The least direct gap within one spin lies at Γ."]}, "run_times": {"relaxation_and_ground_state": ["r²SCAN single point, 3 runs (spin-polarised): from 17 s (10 atoms, 4×4×4 k-mesh, light settings) to 37 s (20 atoms, 32 k-points, light settings) on 4 vCPUs (Intel Xeon), summing to 82 s.", "r²SCAN single point (20 atoms, 32 k-points, spin-polarised, light settings): 15 s on 16 vCPUs (Intel Xeon).", "r²SCAN relaxation, 2 runs (10 atoms, 4×4×4 k-mesh, spin-polarised): 55 s (4 steps) and 79 s (10 steps) on 4 vCPUs.", "r²SCAN relaxation, 3 runs (spin-polarised): from 22 s (10 atoms, 6×6×6 k-mesh, 2 steps) to 2.8 min (20 atoms, 32 k-points, 13 steps) on 16 vCPUs (Intel Xeon), summing to 4.2 min.", "r²SCAN single point with band energies, 5 runs (10 atoms, 6×6×6 k-mesh, spin-polarised): from 15 s to 25 s (both of those: bands at 36 k-points) on 16 vCPUs (Intel Xeon), summing to 93 s.", "r²SCAN single point with band energies, 2 runs (10 atoms, spin-polarised): 15 s (4×4×4 k-mesh, bands at 10 k-points) and 28 s (6×6×6 k-mesh, bands at 15 k-points) on 4 vCPUs (AMD EPYC).", "r²SCAN+SOC single point with band energies, 2 runs (10 atoms, 4×4×4 k-mesh): 53 s (bands at 10 k-points) and 2.3 min (with a search for the band edges over many further k-points) on 16 vCPUs.", "Together these used 2.8 vCPU-hours."]}}